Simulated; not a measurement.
{"formula": "InF3", "space_group": "Pm-3m", "property": "Seebeck coefficient against doping and temperature", "of": {"carriers": "holes"}, "method": {"name": "Boltzmann equation at a constant relaxation time, on HSE06's bands with spin–orbit coupling", "program": "The DFT code and BoltzTraP2 26.3.1", "known_error": "In our only tests with gaps over 1 eV in r²SCAN, on three oxides and TiCoSb, whose gaps reach 2.2 eV, it fell short of all 14 measured coefficients, typically by a third. Our tests had bands that were fitted to HSE06's levels at fewer k-points."}, "notes": ["Each mass is that of one parabolic band with as many holes and the same conductivity or Seebeck coefficient.", "While one sign of carrier conducts, the coefficient depends on how the relaxation time changes with energy, and not on its length. The second set of values has scattering in proportion to the density of states, which in doped crystals missed measurements by more, nearly always falling short, and sometimes had the wrong sign.", "Doping only moves the Fermi level in the static crystal's bands, which is crude at 10²¹ per cm³. Phonon drag and polarons are left out, and whether the crystal can be so doped or so heated isn't calculated.", "The remaining notes are on the crystal's structure and ground state.", "The gap of a halide in r²SCAN is typically 25 to 35% too narrow, by our tests."], "caution": "Some of these results are doubtful; see the notes after them.", "values": {"net_doping_per_cm3": [1e+18, 1e+19, 1e+20, 1e+21], "seebeck_coefficient_microvolt_per_K": {"300 K": [706, 508, 309, 115], "600 K": [770, 571, 373, 178], "900 K": [824, 625, 427, 234]}, "seebeck_coefficient_with_scattering_by_density_of_states_microvolt_per_K": {"300 K": [700, 501, 303, 107], "600 K": [746, 547, 348, 147], "900 K": [778, 580, 381, 182]}, "conductivity_over_relaxation_time_1e18_per_ohm_m_s": {"300 K": [0.024, 0.24, 2.4, 23], "600 K": [0.02, 0.2, 2.0, 19], "900 K": [0.016, 0.16, 1.6, 15]}, "fermi_level_below_the_valence_band_top_eV": {"300 K": [-0.16, -0.1, -0.04, 0.05], "600 K": [-0.36, -0.24, -0.12, 0.01], "900 K": [-0.59, -0.41, -0.23, -0.04]}, "conductivity_mass_in_electron_masses": {"300 K": [1.2, 1.2, 1.2, 1.2], "600 K": [1.4, 1.4, 1.4, 1.5], "900 K": [1.8, 1.8, 1.8, 1.9]}, "seebeck_mass_in_electron_masses": {"300 K": [5.2, 5.2, 5.1, 4.3], "600 K": [4.2, 4.2, 4.2, 4.0], "900 K": [4.3, 4.3, 4.3, 4.3]}, "highest_power_factor_over_relaxation_time_1e10_W_per_m_K2_s": {"300 K": 35, "600 K": 60, "900 K": 82}, "doping_at_that_power_factor_per_cm3": {"300 K": 5e+20, "600 K": 1e+21, "900 K": 1e+21}, "seebeck_coefficient_at_that_power_factor_microvolt_per_K": {"300 K": 175, "600 K": 178, "900 K": 234}, "gap_of_these_bands_eV": 6.14}, "structure": {"cell": {"a": 4.136}, "sites": [["In", "1a", 0, 0, 0], ["F", "3d", 0.5, 0, 0]], "relaxed_in": "r²SCAN", "starting_structure": "a calculated one from the Open Quantum Materials Database"}, "ground_state": {"method": "r²SCAN", "program": "dft", "energy_above_hull_meV_per_atom": 18, "magnetic_order": "none"}, "notes_on_the_results": {"notes": ["HSE06's levels were calculated at every k-point. A rough fit to them, from r²SCAN's bands, served only to choose the first of those k-points.", "The bands have a gap of 6.14 eV, against a gap of 4.90 eV in r²SCAN with spin–orbit coupling.", "Within 0.3 eV of their top, the valence bands have maxima at R (one valley, shared by 2 bands), at R (one valley, shared by 2 bands, 0.20 eV lower), at M (3 valleys, 0.21 eV lower) and at R (one valley, 0.24 eV lower). Valleys with a barrier of under 15 meV between them count as one. Where two bands cross, the interpolation can make the crossing look like a valley.", "The sums count the calculated bands' states within 1.2 eV of the band edges, with BoltzTraP2's limit on the Fermi function's argument (fd._FD_XMAX) set to 60. For the second set, our script finds the mean squared velocity at each energy in bins of 0.005 meV, on up to eight randomly shifted k-meshes.", "BoltzTraP2 interpolated the bands from 109 k-points that symmetry leaves distinct, and misses further points near the edges by about 3 meV. As a check, the sums were repeated with those further points in the interpolation, with other random shifts. That changes the given tables of Seebeck coefficients and conductivities by 2% or less, with a coefficient's size taken as at least 86 μV/K and at most 500.", "The highest power factor is sought among the dopings of 10¹⁷ to 10²¹ per cm³ that give the coefficient the carriers' own sign, and leave the Fermi level within 0.5 eV of the gap. At 600 and 900 K it is still rising at one of those limits.", "The remaining notes are on the crystal's structure and ground state.", "The crystal's relaxation began in space group R-3m with 4 atoms in the primitive cell, and ended within 0.03 Å of the higher symmetry of space group Pm-3m.", "The crystal lies 18 meV per atom above another structure of this formula, a measured one (COD 1535574) in space group R-3c."]}, "run_times": {"this_property": ["r²SCAN+SOC single point with band energies, 5 runs (4 atoms, 128 k-points): from 6 s (bands at 10 k-points) to 15 s (bands at 103 k-points) on 4 vCPUs (Intel Xeon), summing to 48 s.", "Gaussian-process model of a hybrid's correction to the bands, 4 runs: 1 to 2 s each on 4 vCPUs (Intel Xeon), summing to 5 s.", "HSE06+SOC single point with band energies, 3 runs (4 atoms, 5×5×5 k-mesh, light settings): from 12 s (bands at 28 k-points) to 41 s (bands at 20 k-points) on 16 vCPUs, summing to 85 s.", "HSE06+SOC single point with band energies (4 atoms, 5×5×5 k-mesh, bands at 149 k-points, light settings): 51 s on 16 vCPUs (Intel Xeon).", "BoltzTraP2, band interpolation and Boltzmann transport, 2 runs (4 atoms, 7 bands): 20 s (149 irreducible k-points) and 23 s (109 irreducible k-points) on 4 vCPUs (AMD EPYC).", "BoltzTraP2, band interpolation and search for valleys (4 atoms, 7 bands, 109 irreducible k-points): 5 s on 4 vCPUs (AMD EPYC).", "Together these used 43 vCPU-minutes."]}}